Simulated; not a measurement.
{"formula": "Rb2SiAs2", "space_group": "Ibam", "property": "spin–orbit splittings at the band edges", "method": {"name": "r²SCAN with spin–orbit coupling", "program": "dft", "known_error": "In our tests on 11 semiconductors with no atom heavier than tellurium, r²SCAN's split-off energies were typically 5% under the measured ones (in Carrier and Wei, arXiv:cond-mat/0403409), while its gaps are usually too narrow, and its spin splittings have had only one test against measurement (Sakano et al., arXiv:1205.3005)."}, "notes": ["The bands, and so the gap, were made self-consistent with spin–orbit coupling, with no atom moved.", "The crystal has an inversion, which with time reversal keeps every level twofold, so no band's spins are split.", "Coordinates of k are in the reciprocal axes of the conventional cell.", "The remaining notes are on the crystal's structure and ground state.", "The gap in r²SCAN+rVV10 is typically 20 to 30% too narrow, by our tests."], "values": {"r²SCAN_gap_without_the_coupling_eV": 1.35, "r²SCAN_gap_with_the_coupling_eV": 1.35, "valence_top_at": "zone-boundary point k = (0, 1, 0)", "conduction_bottom_at": "near k = (0, 0, 0.54)", "valence_spin_splitting_meV": 0, "valence_spin_splitting_coefficient_α_eV_Å": 0, "conduction_spin_splitting_meV": 0, "conduction_spin_splitting_coefficient_α_eV_Å": 0}, "structure": {"cell": {"a": 7.221, "b": 13.758, "c": 6.374}, "sites": [["Rb", "8j", 0.1618, 0.3549, 0], ["Si", "4a", 0, 0, 0.25], ["As", "8j", 0.162, 0.0966, 0]], "relaxed_in": "r²SCAN+rVV10", "starting_structure": "a calculated one from the Materials Project"}, "ground_state": {"method": "r²SCAN+rVV10", "program": "dft", "energy_above_hull_meV_per_atom": 0, "magnetic_order": "none"}, "notes_on_the_results": {"notes": ["Without the coupling, neither edge is a threefold level that lies clear of the other bands, so no split-off energy is given."]}, "run_times": {"this_property": ["r²SCAN single point, 2 runs (10 atoms): 8 s (32 k-points) and 8 s (135 k-points) on 4 vCPUs (AMD EPYC).", "r²SCAN single point with band energies, 2 runs (10 atoms, 32 k-points): 6 s (bands at 16 k-points) and 12 s (bands at 61 k-points) on 4 vCPUs (AMD EPYC).", "r²SCAN+SOC single point with band energies (10 atoms, 32 k-points, with a search for the band edges over many further k-points): 12 s on 16 vCPUs (AMD EPYC).", "Together these used 5.5 vCPU-minutes."]}}